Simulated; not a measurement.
{"formula": "Ho2CrO6", "space_group": "C2/c", "property": "relaxed structure and formation energy", "method": {"name": "r²SCAN", "program": "our DFT code", "known_error": "On compounds of trivalent lanthanides with 4f in the core in our tests, it missed measured volumes by 1.5% and five formation enthalpies by 0.1 eV per atom on average. Its competing phases and elements may have used any of our builds. Put on one zero, their energies agreed within 0.13 meV per atom in nine of ten, but about one magnetic run in fifty ended in another state."}, "notes": ["A learned potential took the relaxation's first steps, and DFT finished it. No distortion of lower symmetry was looked for, except any that an order of spins or orbitals brings, so the crystal may be unstable against one.", "The hull is built from a list of measured and predicted phases of these elements, in the same method. Most of those were relaxed by a learned potential and then loosely by DFT, which in a few left the potential's cell as it was.", "A label such as O1 counts that element's sites, in the structure's order.", "Ho is calculated as trivalent, with its 4f electrons held in the core, so their moment and levels are left out. Its PAW file is pslibrary's, regenerated with an added f projector that was set by agreement with VASP.", "Holding 4f in the core leaves false steps in formation energy from one lanthanide to the next. In our tests against measurement, and relative to La₂O₃, the sesquioxides in plain r²SCAN are bound too weakly by 0.4 eV for each Pr, 0.25 for Nd and 0.1 for Sm, and too strongly by up to 0.1 for Tb to Er and 0.2 for Tm. Gd's and Lu's, with 4f in the valence, are 0.15 and 0.2 too weak on that scale. The steps are smaller in alloys. The energy above the hull mostly cancels these steps. A frozen 4f shell overstates the lanthanides' contraction. In our r²SCAN tests against measured cells, insulators' volumes were typically 2% too large with Pr or Nd and 1 to 2% too small with Dy to Tm, against 0.5% too large with Y, La or Lu.", "The gap in r²SCAN is usually too narrow, but the 4f levels that are left out, above all Pr's and Tb's, can really lie inside a wide gap, and make the real one narrower still."], "values": {"formation_energy_eV_per_atom": -3.04, "energy_above_hull_meV_per_atom": 35, "band_gap_eV": 2.01, "gap_is_direct": true, "least_direct_gap_eV": 2.01, "density_g_per_cm3": 7.35, "volume_Å3_per_atom": 11.99, "magnetic_order_without_4f_moments": "none", "dimensions_of_bonding": 3, "is_polar": false, "nearest_neighbours_Å": {"Cr–O": 1.62, "Ho–O": 2.22}, "neighbours": {"Ho": "9 O at 2.22 to 2.81 Å", "Cr": "4 O (2 at 1.62 and 2 at 1.65 Å) [CrO₄ tetrahedron]", "O1": "1 Cr at 1.65 Å and 2 Ho at 2.48 and 2.51 Å", "O2": "1 Cr at 1.62 Å and 3 Ho (1 at 2.53, 1 at 2.67 and 1 at 2.81 Å)", "O3": "4 Ho at 2.22 to 2.38 Å"}, "shortest_distances_of_other_pairs_Å": {"Ho–Ho": 3.42, "Ho–Cr": 3.56}, "lowest_mixture_of_other_formulas": [{"formula": "Ho2Cr3O12", "space_group": "Fddd", "share_of_atoms": 0.63, "formation_energy_eV_per_atom": -2.495, "structure_is_by_analogy": true}, {"formula": "Ho2O3", "space_group": "Ia-3", "share_of_atoms": 0.37, "formation_energy_eV_per_atom": -3.946, "structure_is_from": "the Materials Project"}], "energy_above_that_mixture_meV_per_atom": -7}, "structure": {"cell": {"a": 13.15, "b": 4.303, "c": 8.054, "beta": 108.65}, "sites": [["Ho", "8f", 0.1753, 0.0124, 0.086], ["Cr", "4e", 0, 0.4567, 0.25], ["O", "8f", -0.0006, 0.2286, 0.4138], ["O", "8f", 0.1063, 0.3259, 0.8069], ["O", "8f", 0.2406, 0.4685, 0.6216]], "relaxed_in": "r²SCAN", "before_relaxation": {"source": "a calculated one from the Open Quantum Materials Database", "space_group": "C2/c", "cell": {"a": 13.268, "b": 4.271, "c": 7.995, "beta": 108.14}, "sites": [["Ho", "8f", 0.1739, 0.0116, 0.0861], ["Cr", "4e", 0, 0.462, 0.25], ["O", "8f", 0.0007, 0.2287, 0.4171], ["O", "8f", 0.1063, 0.3163, 0.8041], ["O", "8f", 0.2399, 0.4718, 0.6203]]}}, "notes_on_the_results": {"notes": ["Through its 9 O, Ho shares faces with 3 Ho, edges with 4 Ho, and corners with 2 Ho and 5 Cr. Through its 4 O, Cr shares corners with 10 Ho.", "The formation energy is relative to hcp Ho (taken without spin, though weak 5d moments would lower that metal by about 20 meV per atom in r²SCAN with 4f frozen), antiferromagnetic bcc Cr and O₂ molecules.", "The crystal lies 35 meV per atom above another structure of this formula, one from our own calculations in space group P2_1/m. That structure has a formation energy of −3.075 eV per atom and 13.1 Å³ per atom, and is listed with 18 atoms in its primitive cell. On its own mesh of k-points, that structure's gap is 2.1 eV in r²SCAN.", "No moments survive from a start with parallel spins.", "The band gap is direct, at the zone-boundary point k = (1, 0, 0). Here k is in the reciprocal axes of the conventional cell."]}, "run_times": {"relaxation_and_ground_state": ["The learned potential PET-OMat, first guess at the structure, which DFT may not use (18 atoms): 14 s on 4 vCPUs (AMD EPYC).", "Our DFT code, r²SCAN single point (18 atoms, 60 k-points, spin-polarised): 33 s on 4 vCPUs (Intel Xeon).", "Our DFT code, r²SCAN single point (18 atoms, 200 k-points): 7 s on 16 vCPUs (Intel Xeon).", "Our DFT code, r²SCAN relaxation (18 atoms, 60 k-points, 8 steps): 17 s on 16 vCPUs (Intel Xeon).", "Our DFT code, r²SCAN single point with band energies (18 atoms, 60 k-points, bands at 88 k-points): 13 s on 16 vCPUs (Intel Xeon).", "Our DFT code, r²SCAN single point with band energies (18 atoms, 60 k-points, bands at 20 k-points): 26 s on 4 vCPUs (Intel Xeon).", "Together these used 15 vCPU-minutes."]}}